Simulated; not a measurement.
{"formula": "Ba2MgUS6", "space_group": "P2_1/c", "property": "relaxed structure and formation energy", "method": {"name": "r²SCAN+rVV10", "program": "dft", "known_error": "On compounds of Pa to Cm in our tests, with or without rVV10, it missed over 50 measured formation enthalpies by 0.07 to 0.08 eV per atom and 147 volumes by 2.2% on average. Its competing phases and elements may have used any of our builds. Put on one zero, their energies agreed within 0.13 meV per atom in nine of ten, but about one magnetic run in fifty ended in another state."}, "notes": ["A learned potential took the relaxation's first steps, and DFT finished it. No distortion of lower symmetry was looked for, except any that an order of spins or orbitals brings, so the crystal may be unstable against one.", "The values with spin–orbit coupling rest on a further run, with no atom moved. All the others leave it out. With Pa to Cm we haven't tested the coupling's effect on the formation energy against measurement, and it can differ much between functionals and between programs.", "The hull is built from a list of measured and predicted phases of these elements, in the same method. Most of those were relaxed by a learned potential and then loosely by DFT, which in a few left the potential's cell as it was.", "In our tests the cohesive energies of Th to Cm missed by up to 1 eV per atom.", "A label such as S1 counts that element's sites, in the structure's order.", "The formation energy is relative to bcc Ba, hcp Mg, α-U and orthorhombic S₈.", "Our list of phases has no other structure of this formula, so none was compared.", "Uranium has no stable isotope, so this crystal is radioactive.", "With spin–orbit coupling a gap in r²SCAN+rVV10 is usually too narrow, so it needn't be nearer the real one than the gap without."], "caution": "Some of these results are doubtful; see the notes after them.", "structure": {"cell": {"a": 7.067, "b": 7.105, "c": 12.247, "beta": 125.08}, "sites": [["Ba", "4e", 0.2395, 0.0425, 0.7482], ["Mg", "2a", 0, 0, 0], ["U", "2d", 0.5, 0, 0.5], ["S", "4e", 0.1824, 0.2119, 0.4672], ["S", "4e", 0.2576, 0.7139, 0.4685], ["S", "4e", 0.3134, 0.0041, 0.2511]], "relaxed_in": "r²SCAN+rVV10", "before_relaxation": {"source": "a calculated one from the Alexandria database", "space_group": "P2_1/c", "cell": {"a": 7.108, "b": 7.212, "c": 12.341, "beta": 125.01}, "sites": [["Ba", "4e", 0.2375, 0.0469, 0.7482], ["Mg", "2a", 0, 0, 0], ["U", "2d", 0.5, 0, 0.5], ["S", "4e", 0.182, 0.21, 0.4669], ["S", "4e", 0.2588, 0.7146, 0.4679], ["S", "4e", 0.3144, 0.0065, 0.2517]]}}, "values": {"formation_energy_eV_per_atom": -1.932, "energy_above_hull_meV_per_atom": 0, "cohesive_energy_eV_per_atom": 5.01, "band_gap_eV": 1.04, "gap_is_direct": true, "least_direct_gap_eV": 1.04, "density_g_per_cm3": 4.81, "volume_Å3_per_atom": 25.16, "magnetic_order": "none", "formation_energy_with_spin_orbit_eV_per_atom": -1.95, "band_gap_with_spin_orbit_eV": 0.87, "least_direct_gap_with_spin_orbit_eV": 0.87, "dimensions_of_bonding": 3, "is_polar": false, "nearest_neighbours_Å": {"U–S": 2.53, "Mg–S": 2.56, "Ba–S": 3.17}, "neighbours": {"Ba": "10 S (8 at 3.17 to 3.46 and 2 at 3.92 to 3.93 Å) [2 more S at 4.21 to 4.24 Å]", "Mg": "6 S (2 at 2.56 and 4 at 2.57 Å) [MgS₆ octahedron]", "U": "6 S (2 at 2.53 and 4 at 2.54 Å) [US₆ octahedron]", "S1": "1 U at 2.54 Å, 1 Mg at 2.57 Å and 3 Ba (1 at 3.17, 1 at 3.41 and 1 at 3.44 Å)", "S2": "1 U at 2.54 Å, 1 Mg at 2.57 Å and 3 Ba (1 at 3.20, 1 at 3.41 and 1 at 3.46 Å)", "S3": "1 U at 2.53 Å, 1 Mg at 2.56 Å and 4 Ba (2 at 3.17 to 3.26 and 2 at 3.92 to 3.93 Å)"}, "lowest_mixture_of_other_formulas": [{"formula": "Ba2US6", "space_group": "P4_2/nmc", "share_of_atoms": 0.45, "formation_energy_eV_per_atom": -1.781, "structure_is_from": "the Materials Project"}, {"formula": "Ba3MgUS6", "space_group": "R-3c", "share_of_atoms": 0.33, "formation_energy_eV_per_atom": -2.205, "structure_is_by_analogy": true}, {"formula": "MgS", "space_group": "Fm-3m", "share_of_atoms": 0.14, "formation_energy_eV_per_atom": -1.699, "structure_is_from": "the Materials Project"}, {"formula": "BaU2S5", "space_group": "P2_1/c", "share_of_atoms": 0.08, "formation_energy_eV_per_atom": -2.038, "structure_is_from": "the Materials Project"}], "energy_above_that_mixture_meV_per_atom": -2}, "notes_on_the_results": {"notes": ["Through its 10 S, Ba shares faces with 2 Ba, 2 Mg and 2 U, edges with 4 Ba, 2 Mg and 2 U, and corners with 8 Ba. Through its 6 S, Mg shares faces with 4 Ba, edges with 4 Ba, and corners with 6 U. Through its 6 S, U shares faces with 4 Ba, edges with 4 Ba, and corners with 6 Mg.", "The relaxed crystal is itself among the listed phases, one from Alexandria.", "No moments survive from a start with parallel spins.", "The band gap is direct, at the zone-boundary point k = (0.5, 0.5, −0.5). The conduction bands are as low at the zone-boundary point k = (0.5, 0, 0), to within 0.01 eV. Here k is in the reciprocal axes of the conventional cell.", "At its size, the gap in r²SCAN+rVV10 is typically 20 to 40% too narrow, by our tests, and can be under half the real one."]}, "run_times": {"relaxation_and_ground_state": ["The learned potential PET-OMat, first guess at the structure, which DFT may not use (20 atoms): 11 s on 4 vCPUs (AMD EPYC).", "r²SCAN+rVV10 single point, 2 runs (20 atoms): 8 s (72 k-points) and 18 s (24 k-points, spin-polarised) on 16 vCPUs.", "r²SCAN+rVV10 single point (20 atoms, 18 k-points): 21 s on 4 vCPUs (Intel Xeon).", "r²SCAN+rVV10 relaxation (20 atoms, 24 k-points, 7 steps): 38 s on 16 vCPUs (AMD EPYC).", "r²SCAN+rVV10 single point with band energies, 2 runs (20 atoms, 24 k-points): 16 s (bands at 25 k-points) and 22 s (bands at 53 k-points) on 16 vCPUs (Intel Xeon).", "r²SCAN+rVV10+SOC single point with band energies, 2 runs (20 atoms, 18 k-points): 25 s (bands at 13 k-points) and 34 s (with a search for the band edges over many further k-points) on 16 vCPUs (Intel Xeon).", "Together these used 45 vCPU-minutes."]}}